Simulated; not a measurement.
{"formula": "Mn4CuGaC2", "space_group": "P-6m2", "property": "altermagnetism and spin splitting", "method": {"name": "r²SCAN", "program": "dft", "known_error": "Its classing of a given order agreed with a second analysis for all 137 antiferromagnets in our tests, so it is as sure as the calculated order and structure."}, "notes": ["The remaining notes are on the crystal's structure and ground state.", "r²SCAN can give a metal moments that are too large, or that the real one lacks, and can choose the wrong order."], "values": {"is_altermagnet": false, "largest_spin_moment_within_a_sphere_μB": 2.6, "best_other_order_less_best_altermagnet_meV_per_magnetic_atom": -7.1}, "structure": {"cell": {"a": 2.863, "c": 12.549}, "sites": [["Mn", "2g", 0, 0, 0.3352], ["Mn", "2h", "1/3", "2/3", 0.1621], ["Cu", "1a", 0, 0, 0], ["Ga", "1d", "1/3", "2/3", 0.5], ["C", "2i", "2/3", "1/3", 0.2491]], "relaxed_in": "r²SCAN", "starting_structure": "a calculated one from the Open Quantum Materials Database"}, "ground_state": {"method": "r²SCAN", "program": "dft", "energy_above_hull_meV_per_atom": 58, "magnetic_order": "antiferromagnetic"}, "notes_on_the_results": {"notes": ["In the calculated order, spins are parallel out to 4.07 Å, and opposed in all of the Mn1–Mn1 pairs at 4.14 Å and in none of the Mn1–Mn2 pairs at 4.88 Å. An element's sites are numbered as they come in the structure. The real crystal's pattern can be another.", "It isn't an altermagnet, since a translation takes one spin's atoms to the other's, which makes the two spins' bands the same at every k-point. Of the orders that were searched, the best altermagnet lies 7.1 meV per Mn higher. That compares the best order of each sort on the structure and k-points of the search's rougher runs, and so leaves out what each gains by relaxing. The two oppose about the same shares of the near pairs of spins, so a list of orders by those shares may show them as one."]}}